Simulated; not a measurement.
{"formula": "AcMnCuH6", "space_group": "P-6m2", "property": "relaxed structure and formation energy", "method": {"name": "r²SCAN", "program": "dft", "known_error": "On magnetic metals in our tests, it missed measured formation enthalpies by 0.08 eV per atom and volumes by 2% on average."}, "notes": ["A learned potential took the relaxation's first steps, and DFT finished it. No distortion of lower symmetry was looked for, except any that an order of spins or orbitals brings, so the crystal may be unstable against one.", "The values with spin–orbit coupling rest on a further run, with no atom moved and the spins started along c. All the others leave it out.", "The hull is built from a list of measured and predicted phases of these elements, in the same method. Most of those were relaxed by a learned potential and then loosely by DFT, which in a few left the potential's cell as it was.", "In our tests the cohesive energies of 22 transition metals missed by 0.4 eV per atom on average, and a compound carries its elements' errors in proportion.", "The states at the Fermi level are averaged over about 0.1 eV.", "The formation energy leaves out zero-point energy, which matters with so much hydrogen.", "Our list of phases has no other structure of this formula, so none was compared.", "Actinium has no stable isotope, so this crystal is radioactive.", "r²SCAN can give a metal moments that are too large, or that the real one lacks, and can choose the wrong order."], "values": {"formation_energy_eV_per_atom": -0.331, "energy_above_hull_meV_per_atom": 10, "cohesive_energy_eV_per_atom": 3.07, "band_gap_eV": 0.0, "states_at_fermi_level_per_eV_per_atom": 0.07, "unenhanced_sommerfeld_coefficient_mJ_per_K2_per_mol_of_atoms": 0.18, "density_g_per_cm3": 6.71, "volume_Å3_per_atom": 9.67, "magnetic_order": "antiferromagnetic", "kind_of_order_is_decided_in_this_method": true, "net_moment_μB_per_formula_unit": 0.0, "formation_energy_with_spin_orbit_eV_per_atom": -0.328, "band_gap_with_spin_orbit_eV": 0.0, "states_at_fermi_level_with_spin_orbit_per_eV_per_atom": 0.07, "dimensions_of_bonding": 3, "is_polar": false, "nearest_neighbours_Å": {"Mn–H": 1.72, "Cu–H": 1.76, "Ac–H": 2.62}, "neighbours": {"Ac": "12 H at 2.62 Å, 6 Mn at 3.56 Å and 6 Cu at 3.56 Å", "Mn": "6 H at 1.72 Å, 3 Cu at 2.65 Å and 6 Ac at 3.56 Å [MnH₆ trigonal prism]", "Cu": "6 H at 1.76 Å, 3 Mn at 2.65 Å and 6 Ac at 3.56 Å [CuH₆ trigonal prism]", "H": "1 Mn at 1.72 Å, 1 Cu at 1.76 Å and 2 Ac at 2.62 Å"}, "lowest_mixture_of_other_formulas": [{"formula": "AcMn2H6", "space_group": "P6/mmm", "share_of_atoms": 0.5, "formation_energy_eV_per_atom": -0.381, "structure_is_by_analogy": true}, {"formula": "AcH3", "space_group": "Fm-3m", "share_of_atoms": 0.222, "formation_energy_eV_per_atom": -0.675, "structure_is_from": "the Materials Project"}, {"formula": "H2", "share_of_atoms": 0.167}, {"formula": "Cu", "share_of_atoms": 0.111}], "energy_above_that_mixture_meV_per_atom": 10}, "structure": {"cell": {"a": 4.595, "c": 4.759}, "sites": [["Ac", "1a", 0, 0, 0], ["Mn", "1d", "1/3", "2/3", 0.5], ["Cu", "1f", "2/3", "1/3", 0.5], ["H", "6n", 0.4961, 0.5039, 0.263]], "relaxed_in": "r²SCAN", "before_relaxation": {"source": "a calculated one from the Alexandria database", "space_group": "P-6m2", "cell": {"a": 4.599, "c": 4.683}, "sites": [["Ac", "1a", 0, 0, 0], ["Mn", "1d", "1/3", "2/3", 0.5], ["Cu", "1f", "2/3", "1/3", 0.5], ["H", "6n", 0.4918, 0.5082, 0.2613]]}}, "notes_on_the_results": {"notes": ["Through its 12 H, Ac shares edges with 6 Ac, 6 Mn and 6 Cu. Through its 6 H, Mn shares edges with 6 Ac and 3 Cu. Through its 6 H, Cu shares edges with 6 Ac and 3 Mn.", "The formation energy is relative to fcc Ac, antiferromagnetic δ-Mn (lower in r²SCAN than its usual form), fcc Cu and H₂ molecules.", "It has no gap, as the valence and conduction bands overlap, by at least 0.37 eV.", "With spin–orbit coupling it has no gap, as the valence and conduction bands overlap by at least 0.35 eV. Without it there is none, as they overlap by at least 0.37 eV. The two overlaps come from different k-points, so a change in them needn't all be the coupling's."]}, "run_times": {"relaxation_and_ground_state": ["The learned potential PET-OMat, first guess at the structure, which DFT may not use (9 atoms): 15 s on 4 vCPUs (AMD EPYC).", "r²SCAN single point, 9 runs: from 28 s (9 atoms, 5×5×5 k-mesh, spin-polarised) to 2.2 min (18 atoms, 256 k-points, spin-polarised, light settings) on 4 vCPUs (Intel Xeon), summing to 12 min.", "r²SCAN single point, 5 runs (18 atoms, spin-polarised): from 19 s (432 k-points, light settings) to 41 s (726 k-points) on 16 vCPUs, summing to 2.5 min.", "r²SCAN relaxation, 3 runs (spin-polarised): from 40 s (18 atoms, 256 k-points, 5 steps) to 2.6 min (18 atoms, 216 k-points, 8 steps) on 16 vCPUs, summing to 4.8 min.", "r²SCAN single point with band energies, 4 runs (18 atoms, 726 k-points, spin-polarised): from 54 s (bands at 10 k-points) to 2.8 min (bands at 332 k-points) on 16 vCPUs (Intel Xeon), summing to 6.3 min.", "r²SCAN single point with density of states (18 atoms, 147 k-points, 1,176-point k-mesh for the density of states, spin-polarised): 35 s on 16 vCPUs (Intel Xeon).", "r²SCAN+SOC single point with density of states (18 atoms, 147 k-points, 1,176-point k-mesh for the density of states): 5.1 min on 16 vCPUs (Intel Xeon).", "r²SCAN+SOC single point with band energies (18 atoms, 147 k-points, bands at 11 k-points): 2.8 min on 16 vCPUs (Intel Xeon).", "Together these used 6.7 vCPU-hours."]}}